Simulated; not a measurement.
{"formula": "Al2TiO5", "space_group": "Cmcm", "property": "electronic permittivity and Born charges", "method": {"name": "HSE06 perturbation theory, with the ions held, on the structure from r²SCAN", "program": "dft", "known_error": "In our tests of HSE06 on 19 crystals without moments, the electronic permittivity was typically 2% from the measured one, and at worst 35% too low."}, "notes": ["The indices and the reflectance, at normal incidence, hold well below the gap and above the vibrations, and the polarisability is by Clausius and Mossotti's relation. A single permittivity is a mean over directions, and the single index and the reflectance follow from the mean electronic permittivity. The principal indices are listed lowest first, and the birefringence is their spread.", "Tensors have x along a and y in the plane of a and b, and a Born tensor is that of the atom at its site's listed position, with a row for each direction of the field. An element's sites are numbered in the structure's order.", "The structure's stability wasn't tested in HSE06.", "The remaining notes are on the crystal's structure and ground state.", "In a wide-gap oxide of Ti, V, Nb, Ta, Mo or W, the gap in r²SCAN is typically 0 to 15% below the measured edge of absorption, by our tests."], "structure": {"cell": {"a": 3.592, "b": 9.346, "c": 9.67}, "sites": [["Al", "8f", 0, 0.1405, 0.0557], ["Ti", "4c", 0, 0.8159, 0.25], ["O", "4c", 0, 0.2359, 0.25], ["O", "8f", 0, 0.0445, 0.617], ["O", "8f", 0, 0.3125, 0.5665]], "relaxed_in": "r²SCAN", "starting_structure": "a calculated one from the Materials Project"}, "values": {"electronic_permittivity": 3.61, "refractive_index": 1.9, "principal_refractive_indices": [1.869, 1.872, 1.961], "birefringence": 0.092, "reflectance_below_the_gap": 0.096, "electronic_polarisability_Å3_per_formula_unit": 9.02, "electronic_permittivity_tensor": [[3.49, 0, 0], [0, 3.5, 0], [0, 0, 3.85]], "born_charges_e": [{"site": "Al", "mean": 3.13, "tensor": [[2.85, 0, 0], [0, 3.13, 0.01], [0, -0.19, 3.43]]}, {"site": "Ti", "mean": 4.72, "tensor": [[4.76, 0, 0], [0, 4.21, 0], [0, 0, 5.18]]}, {"site": "O1", "mean": -2.33, "tensor": [[-3.78, 0, 0], [0, -1.42, 0], [0, 0, -1.8]]}, {"site": "O2", "mean": -2.22, "tensor": [[-1.07, 0, 0], [0, -2.73, -0.95], [0, -1.07, -2.86]]}, {"site": "O3", "mean": -2.11, "tensor": [[-2.27, 0, 0], [0, -1.8, 0.44], [0, 0.12, -2.26]]}]}, "measured": ["Measured: refractive index 2.025 (at 589 nm, least principal value).", "Measured: refractive index 2.04 (orthorhombic, at 589 nm, greatest principal value)."], "ground_state": {"method": "r²SCAN", "program": "dft", "energy_above_hull_meV_per_atom": 22, "magnetic_order": "none"}, "run_times": {"this_property": ["HSE06 single point (16 atoms, 16 k-points): 13 s on 16 vCPUs (AMD EPYC).", "HSE06 DFPT permittivity and Born charges with their ground state (16 atoms, 16 k-points): 1.8 min on 16 vCPUs (AMD EPYC).", "Together these used 32 vCPU-minutes."]}}